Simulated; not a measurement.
{"material": "amorphous SiO₂/largely crystalline HfO₂ with an oxide layer of 75% Lu and 25% Ho", "family": "dipole layers between amorphous silica and largely crystalline hafnia", "design": {"dopant": "Ho", "codopant": "Lu", "share": 75}, "added_cations_1e14_per_cm2": {"Ho": 1.81, "Lu": 5.44}, "method": "Learned potentials made this structure. NEP89 quenched the two films, and PET-MAD relaxed them, and then, with every mass set to 25 u, melted the middle of the stack at 5000 K, held it at 3200 K for 4.5 ps, cooled it to 1400 K in 9 ps and then to 100 K, and relaxed it. r²SCAN in our DFT code at 500 eV (PAW, Γ point, dipole correction) then relaxed it for up to 12 steps, towards 0.12 eV/Å. Atoms tagged 0 stayed where the potentials put them, and those tagged 2 moved as one body. The undoped stacks' and crystalline oxides' values were calculated beforehand in our DFT code, with the same PAW files. A threshold shift is the vacuum step of a blank, which is the same stack with a layer of HfO₂, less this stack's. The learned potential is poor for open 4f shells, so it melted Y in place of Ho, and only the DFT relaxation tells the two apart. There Ho is trivalent, with its 4f electrons held in the core, so their levels are left out of the gap.", "check_against_measurements": "This method missed its check: for six elements, differences between mean shifts were 0.32 V off, where 0.25 was allowed and predicting no change gives 0.44. That supports a large change's direction, and not its size. The other quantities are unchecked. No measured shift was compared for Ho. No measured shift was compared for Lu.", "limits": "There is no silicon channel, gate metal or fixed charge, and the layer was put at the interface by hand. The potentials have no explicit long-range electrostatics. PET-MAD's energies favour large dipoles more than r²SCAN's do, so it probably exaggerates differences between layers. The slab's free faces can set its gap. The melt's height is fixed by an assumed volume for each oxide, which the added thickness mostly repeats.", "note": "This is one small glass. Its step scatters from glass to glass by 0.6 to 1.2 V, depending on the layer, so only the mean of many is a prediction. A state's shares are as our DFT code divides it among the atoms, and another division would give other shares.", "caution": "Some of these results are doubtful; see the notes after them.", "zero_of_the_shifts": "The blank only adds HfO₂ to HfO₂, which should shift nothing, yet its vacuum step lies 0.26 ± 0.05 V from that of the stack with no layer, for an unknown cause. So the zero of these shifts is unsure by about that much, and those from the blank were mostly more negative than the measured ones. This layer's mean shift is negative from the blank and positive from the stack with no layer, so the calculation doesn't show which way it moves a threshold.", "threshold_shift_of_all_cells_V": {"mean": -0.136, "standard_error": 0.077, "cells": 128, "mean_from_the_stack_with_no_layer": 0.129}, "r2SCAN": {"vacuum_step_hafnia_less_silica_eV": -2.3, "slab_gap_eV": 3.707, "highest_filled_state_shares": {"O": 0.9, "Si": 0.03, "Hf": 0.0, "Lu": 0.06, "Ho": 0.01}, "lowest_empty_state_shares": {"O": 0.46, "Si": 0.0, "Hf": 0.49, "Lu": 0.04, "Ho": 0.0}, "threshold_shift_V": 0.931, "largest_force_left_eV_per_angstrom": 0.085, "dopants": {"Ho": {"effective_coordination_number": 4.91, "oxygen_bond_angstrom": 2.258, "share_of_its_oxygens_on_Si": 0.45, "share_of_its_oxygens_on_Hf": 0.64}, "Lu": {"effective_coordination_number": 4.96, "oxygen_bond_angstrom": 2.177, "share_of_its_oxygens_on_Si": 0.31, "share_of_its_oxygens_on_Hf": 0.69}}, "Si_O_Si_bridges": 41, "oxygens_on_one_Si": 14, "O_O_bonds": 0}, "structure_from_the_learned_potentials": {"cell_angstrom": [10.5, 10.5, 29.0], "elements": "O O Si O O O O Si Si O O Si O O O Si O O Si Si Si O O Si O O O Si O O Si Si O O O O O Si Si O O O Si Si O O Si O O Si O O O O O O O O O Si O Si Si O O O O Si Si O O Si Hf O O O Hf Hf O O O Hf O Hf O Hf Hf O O Hf Hf O O O O Hf O O O O Hf Hf O Hf Hf O O O O O O O O O Hf Hf Hf Hf O O O O O Hf O O Hf O O O O Hf O O O Hf Hf O O O Hf O O O O O O O Lu Lu O O O O O Lu Ho O Lu Ho Lu O O Lu", "tags": "10001011101011000110110111110011001110110101000100010101111001010000100011221212111121222222212221121212211211221112122212211111111212221122122111111111111111111111", "positions_angstrom": [[7.929, 10.167, 10.726], [0.514, 7.755, 8.015], [7.578, 5.099, 6.054], [5.448, 2.96, 7.408], [2.884, 0.395, 10.963], [6.96, 9.418, 5.837], [9.873, 5.524, 12.392], [8.238, 2.7, 14.068], [2.609, 0.585, 9.416], [1.35, 4.02, 5.47], [3.538, 1.876, 15.079], [0.034, 3.964, 6.454], [1.304, 1.523, 9.236], [1.383, 6.99, 11.722], [3.249, 5.728, 5.7], [6.077, 6.374, 8.308], [7.47, 6.648, 5.48], [10.018, 6.271, 9.898], [10.36, 1.307, 9.902], [3.808, 7.034, 6.464], [6.19, 2.471, 11.949], [7.691, 2.448, 12.595], [5.039, 7.69, 5.635], [9.226, 9.756, 11.626], [3.562, 8.072, 10.697], [10.466, 0.045, 10.952], [6.295, 1.696, 10.518], [5.025, 4.947, 10.693], [6.71, 7.757, 7.741], [0.316, 5.029, 7.645], [6.619, 0.225, 9.855], [9.318, 7.267, 16.106], [4.504, 6.445, 7.838], [2.979, 3.756, 7.541], [9.936, 2.65, 10.635], [4.338, 9.502, 12.896], [0.008, 5.4, 19.08], [4.164, 3.02, 8.365], [10.25, 6.753, 11.455], [9.271, 10.288, 13.213], [4.05, 3.232, 5.217], [2.057, 6.172, 9.356], [5.555, 2.891, 5.802], [10.278, 0.64, 14.165], [9.461, 0.794, 8.648], [3.743, 1.508, 8.773], [9.966, 0.881, 7.118], [5.461, 9.694, 10.31], [0.534, 10.145, 6.806], [2.902, 4.169, 5.95], [2.411, 9.718, 8.545], [5.988, 5.997, 9.882], [6.595, 4.036, 5.29], [5.836, 4.061, 11.778], [0.008, 2.388, 6.842], [10.101, 0.53, 15.804], [5.923, 6.582, 16.485], [3.715, 5.63, 11.384], [5.846, 7.697, 12.162], [0.559, 6.25, 8.656], [9.084, 4.483, 5.888], [4.822, 8.757, 11.49], [1.488, 8.949, 7.46], [4.437, 3.868, 9.673], [8.576, 0.774, 6.308], [6.12, 1.372, 5.627], [6.996, 5.216, 7.589], [7.029, 0.372, 6.563], [2.682, 6.736, 10.756], [2.605, 8.134, 6.574], [6.599, 0.377, 8.187], [6.583, 7.89, 6.116], [2.605, 3.655, 14.734], [2.633, 9.124, 20.094], [6.412, 5.515, 23.775], [1.493, 0.267, 21.969], [7.496, 5.23, 16.129], [2.604, 9.014, 22.251], [3.646, 5.345, 15.306], [9.27, 3.766, 21.77], [3.928, 7.18, 18.275], [6.339, 3.171, 18.542], [10.232, 2.907, 18.121], [9.233, 3.973, 19.624], [3.97, 2.017, 23.739], [9.081, 7.285, 19.498], [0.018, 0.264, 23.356], [4.023, 0.268, 21.775], [9.219, 2.017, 23.73], [2.607, 2.017, 22.26], [7.854, 5.515, 22.247], [9.217, 5.52, 23.726], [6.414, 9.01, 23.775], [5.109, 4.683, 19.047], [1.161, 2.015, 23.783], [5.269, 0.262, 23.36], [4.021, 3.764, 21.776], [3.958, 0.213, 17.162], [1.367, 0.412, 14.033], [6.74, 3.763, 21.968], [0.747, 4.542, 17.159], [5.267, 7.262, 23.353], [6.035, 9.628, 15.548], [5.268, 3.763, 23.361], [7.856, 2.014, 22.253], [8.057, 5.549, 20.089], [2.583, 5.487, 20.181], [1.49, 3.765, 21.97], [1.674, 6.532, 17.341], [5.778, 3.879, 16.642], [9.268, 7.264, 21.764], [6.74, 0.264, 21.966], [0.353, 8.192, 19.472], [8.801, 7.774, 17.579], [4.401, 5.463, 17.194], [0.015, 3.765, 23.358], [8.979, 1.578, 17.131], [2.604, 5.517, 22.253], [1.16, 5.518, 23.777], [9.272, 0.269, 21.768], [7.782, 1.757, 15.287], [4.018, 7.262, 21.769], [6.413, 2.011, 23.779], [3.605, 0.331, 19.229], [0.159, 7.927, 15.481], [2.108, 3.174, 12.92], [3.432, 3.677, 19.689], [9.192, 0.296, 18.566], [9.535, 5.63, 16.488], [6.935, 1.378, 17.618], [5.344, 9.737, 19.099], [0.015, 7.264, 23.35], [7.759, 2.353, 20.006], [1.487, 7.265, 21.958], [3.97, 9.013, 23.725], [7.854, 9.014, 22.245], [2.201, 7.231, 19.304], [9.464, 8.159, 11.698], [6.738, 7.264, 21.958], [1.162, 9.012, 23.775], [1.942, 6.978, 15.446], [9.219, 9.016, 23.721], [3.968, 5.518, 23.731], [8.042, 8.869, 20.145], [9.859, 2.291, 13.853], [3.58, 8.097, 15.488], [1.163, 5.128, 15.123], [2.752, 4.144, 17.832], [0.136, 3.631, 12.258], [7.165, 0.185, 19.502], [1.69, 0.307, 18.289], [2.47, 1.961, 20.169], [8.045, 4.034, 17.829], [1.289, 2.831, 16.06], [4.814, 2.063, 19.27], [4.998, 8.758, 17.203], [5.59, 1.204, 15.616], [5.239, 1.798, 13.07], [0.391, 10.292, 19.796], [5.618, 7.978, 14.245], [3.242, 0.876, 12.869], [7.957, 4.204, 14.535], [8.013, 7.057, 15.155], [1.99, 0.8, 16.237]]}, "structure_after_r2SCAN": {"cell_angstrom": [10.5, 10.5, 29.0], "elements": "O O Si O O O O Si Si O O Si O O O Si O O Si Si Si O O Si O O O Si O O Si Si O O O O O Si Si O O O Si Si O O Si O O Si O O O O O O O O O Si O Si Si O O O O Si Si O O Si Hf O O O Hf Hf O O O Hf O Hf O Hf Hf O O Hf Hf O O O O Hf O O O O Hf Hf O Hf Hf O O O O O O O O O Hf Hf Hf Hf O O O O O Hf O O Hf O O O O Hf O O O Hf Hf O O O Hf O O O O O O O Lu Lu O O O O O Lu Ho O Lu Ho Lu O O Lu", "tags": "10001011101011000110110111110011001110110101000100010101111001010000100011221212111121222222212221121212211211221112122212211111111212221122122111111111111111111111", "positions_angstrom": [[7.826, 10.137, 10.642], [0.514, 7.755, 8.015], [7.578, 5.099, 6.054], [5.448, 2.96, 7.408], [2.844, 0.351, 10.913], [6.96, 9.418, 5.837], [9.641, 5.569, 12.389], [8.036, 2.515, 13.938], [2.586, 0.597, 9.379], [1.35, 4.02, 5.47], [3.302, 1.769, 14.969], [0.034, 3.964, 6.454], [1.284, 1.543, 9.24], [1.296, 6.833, 11.788], [3.249, 5.728, 5.7], [6.077, 6.374, 8.308], [7.47, 6.648, 5.48], [10.0, 6.209, 9.877], [10.332, 1.347, 9.896], [3.808, 7.034, 6.464], [6.058, 2.434, 11.876], [7.589, 2.325, 12.429], [5.039, 7.69, 5.635], [9.121, 9.738, 11.518], [3.4, 8.084, 10.784], [10.37, 0.109, 10.972], [6.108, 1.645, 10.464], [5.0, 4.958, 10.682], [6.71, 7.757, 7.741], [0.316, 5.029, 7.645], [6.503, 0.187, 9.819], [8.948, 7.149, 15.832], [4.504, 6.445, 7.838], [2.979, 3.756, 7.541], [9.897, 2.703, 10.601], [4.269, 9.544, 12.897], [-0.375, 5.304, 18.83], [4.164, 3.02, 8.365], [10.152, 6.715, 11.425], [9.042, 10.174, 13.119], [4.05, 3.232, 5.217], [2.036, 6.166, 9.381], [5.555, 2.891, 5.802], [10.078, 0.508, 14.028], [9.461, 0.794, 8.648], [3.743, 1.508, 8.773], [9.966, 0.881, 7.118], [5.355, 9.639, 10.265], [0.534, 10.145, 6.806], [2.902, 4.169, 5.95], [2.411, 9.718, 8.545], [5.972, 6.0, 9.883], [6.595, 4.036, 5.29], [5.79, 4.043, 11.758], [0.008, 2.388, 6.842], [9.892, 0.322, 15.655], [5.545, 6.526, 16.322], [3.689, 5.62, 11.402], [5.714, 7.683, 12.136], [0.559, 6.25, 8.656], [9.084, 4.483, 5.888], [4.709, 8.771, 11.49], [1.488, 8.949, 7.46], [4.401, 3.881, 9.67], [8.576, 0.774, 6.308], [6.12, 1.372, 5.627], [6.996, 5.216, 7.589], [7.029, 0.372, 6.563], [2.615, 6.695, 10.803], [2.605, 8.134, 6.574], [6.599, 0.377, 8.187], [6.583, 7.89, 6.116], [2.375, 3.55, 14.662], [2.187, 9.057, 19.882], [5.978, 5.468, 23.56], [1.059, 0.22, 21.754], [7.101, 5.145, 15.948], [2.17, 8.967, 22.036], [3.298, 5.323, 15.112], [8.835, 3.719, 21.556], [3.529, 7.112, 18.136], [5.928, 3.089, 18.265], [9.633, 2.881, 17.761], [8.779, 3.961, 19.391], [3.535, 1.97, 23.524], [8.637, 7.247, 19.25], [-0.417, 0.217, 23.141], [3.589, 0.221, 21.56], [8.784, 1.97, 23.516], [2.172, 1.97, 22.045], [7.42, 5.468, 22.032], [8.782, 5.473, 23.512], [5.979, 8.963, 23.561], [4.707, 4.607, 18.821], [0.726, 1.968, 23.568], [4.834, 0.214, 23.145], [3.586, 3.717, 21.561], [3.614, 0.111, 17.028], [1.16, 0.29, 13.876], [6.305, 3.716, 21.753], [0.354, 4.439, 16.901], [4.833, 7.215, 23.139], [5.783, 9.516, 15.518], [4.833, 3.716, 23.146], [7.421, 1.967, 22.038], [7.673, 5.543, 19.933], [2.156, 5.417, 19.967], [1.056, 3.718, 21.755], [1.32, 6.445, 17.081], [5.381, 3.793, 16.398], [8.833, 7.217, 21.549], [6.306, 0.216, 21.751], [-0.077, 8.104, 19.228], [8.416, 7.661, 17.306], [4.003, 5.439, 17.02], [-0.419, 3.718, 23.144], [8.666, 1.331, 16.894], [2.17, 5.47, 22.038], [0.725, 5.47, 23.562], [8.837, 0.222, 21.554], [7.537, 1.476, 15.056], [3.584, 7.215, 21.554], [5.978, 1.964, 23.565], [3.217, 0.272, 19.071], [-0.206, 7.779, 15.202], [1.928, 3.069, 12.845], [3.044, 3.626, 19.47], [8.809, 0.159, 18.406], [9.168, 5.526, 16.217], [6.598, 1.321, 17.378], [4.948, 9.677, 18.986], [-0.419, 7.217, 23.136], [7.349, 2.314, 19.783], [1.052, 7.218, 21.744], [3.536, 8.966, 23.511], [7.42, 8.967, 22.03], [1.752, 7.128, 19.063], [9.449, 8.164, 11.541], [6.304, 7.217, 21.743], [0.727, 8.965, 23.561], [1.613, 6.87, 15.165], [8.785, 8.968, 23.506], [3.534, 5.47, 23.516], [7.598, 8.799, 19.921], [9.671, 2.161, 13.788], [3.213, 8.022, 15.364], [0.838, 4.965, 14.901], [2.374, 4.096, 17.612], [-0.056, 3.667, 12.289], [6.763, 0.152, 19.311], [1.299, 0.281, 18.113], [2.056, 1.922, 19.965], [7.505, 4.262, 17.764], [1.011, 2.696, 15.925], [4.429, 1.999, 19.099], [4.608, 8.681, 17.084], [5.352, 1.072, 15.394], [5.11, 1.801, 13.031], [0.024, 10.19, 19.607], [5.432, 7.881, 14.2], [3.068, 0.866, 12.81], [7.696, 3.972, 14.482], [7.614, 6.954, 14.907], [1.724, 0.672, 16.067]]}, "notes_on_the_results": {"known_limit": "Where our DFT code holds a lanthanide's 4f shell in the core, it uses pslibrary's PAW files with an added f projector. That projector was set by agreement with VASP, so a repeat in VASP isn't wholly independent. "}, "run_times": ["melt and quench of 2 cells with the learned potential PET-MAD, 64 runs (164 atoms): 2,231 to 6,120 s each on 4 vCPUs (AMD EPYC, Intel Xeon).", "r²SCAN relaxation in our DFT code, 128 runs (164 atoms): 119 to 1,340 s each on 16 vCPUs (AMD EPYC, Intel Xeon).", "HSE06 single point in our DFT code, 4 runs (164 atoms): 562 to 1,025 s each on 16 vCPUs (AMD EPYC, Intel Xeon)."]}